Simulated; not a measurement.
{"formula": "LaSn", "space_group": "Cmcm", "property": "surface energy and work function", "of": {"face": "(0 1 0)", "termination": "La, with Sn at 0.60 Å beneath it as cut"}, "method": {"name": "r²SCAN on a slab", "program": "dft", "known_error": "In our r²SCAN tests, work functions were 0.2 eV too low on average and up to 0.7 (37 faces of 16 crystals), and five elements' mean surface energies within 21% of measurement; compounds' are untested."}, "notes": ["The surface stress is rough: in our test on one face of a metal, it went from 0.8 to 1.9 N/m with the mesh and the thickness.", "The cut breaks 9.3 La–Sn (3.33 Å) bonds per nm², for the two new faces together.", "The slab is bare and stoichiometric. A learned potential (PET-OMat) chose its cut and starting positions, from which r²SCAN relaxed it. A reconstruction may have been missed, and no other thickness was tried.", "The values leave out spin–orbit coupling."], "structure": {"cell": {"a": 4.839, "b": 12.006, "c": 4.446}, "sites": [["La", "4c", 0, 0.1361, 0.25], ["Sn", "4c", 0, 0.4136, 0.25]], "relaxed_in": "r²SCAN", "starting_structure": "a calculated one from the Materials Project", "slab": {"atoms": 12, "thickness_A": 18.0, "surface_cell": {"a": 4.45, "b": 4.84, "gamma": 90.0}}}, "values": {"surface_energy_J_per_m2": 0.66, "work_function_eV": 2.36, "tensile_surface_stress_averaged_over_directions_N_per_m": 0.8, "outer_atoms_move_out_from_slab_middle_A": {"La": -0.12}}, "ground_state": {"method": "r²SCAN", "program": "dft", "energy_above_hull_meV_per_atom": 0, "magnetic_order": "none"}, "run_times": {"this_property": ["The learned potential PET-OMat, first guess at the structure, which DFT may not use (4 atoms): 9 s on 4 vCPUs (AMD EPYC).", "The learned potential PET-OMat, screening and relaxations of candidate slabs, 3 runs (at most 112 atoms): from 19 s (1 face) to 87 s (13 faces) on 16 vCPUs (AMD EPYC), summing to 2.2 min.", "r²SCAN relaxation in a fixed cell, 3 runs (12 atoms, cell with vacuum): from 17 s (72 k-points, 4 steps) to 21 s (54 k-points, 5 steps) on 16 vCPUs (AMD EPYC), summing to 56 s.", "r²SCAN single point, 3 runs (12 atoms, cell with vacuum): from 17 s (117 k-points) to 24 s (144 k-points) on 16 vCPUs (AMD EPYC), summing to 60 s.", "r²SCAN single point, 3 runs (4 atoms): from 29 s (2,160 k-points) to 37 s (1,716 k-points) on 4 vCPUs (AMD EPYC), summing to 1.7 min.", "Together these used 74 vCPU-minutes.", "These runs were for 3 cuts of its faces together."]}}